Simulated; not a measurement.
{"formula": "GdAlO3", "space_group": "Pnma", "property": "relaxed structure and ground state", "method": {"name": "r²SCAN+D3", "program": "dft", "in_general": "The crystal is relaxed with density functional theory in a plane-wave PAW code, using r²SCAN+D3, with spin. That is r²SCAN, a meta-GGA functional, with the D3(BJ) correction for dispersion forces. DFT starts from a learned potential's guess (PET-MAD or PET-OMat) where that lies near the starting structure, and from the starting structure too where the guess goes far. A few collinear magnetic orders are tried wherever a moment survives, and the relaxation keeps the starting symmetry unless such an order lowers it. All this is at 0 K, for perfectly ordered crystals, without zero-point energy, spin–orbit coupling or a Hubbard U. D3 adds an attraction between pairs of atoms, whose strength goes by their elements and their numbers of neighbours. It is used with Becke–Johnson damping and without its three-body term. D4 has one, but its pair terms differ too, since they depend on charges and have other fitted numbers. In the binding between layers, chains or molecules, that difference outweighed the triples in about half of 38 crystals that we compared. For some elements the pairs' strength can change abruptly with the number of neighbours, which put steps of up to 75 meV per atom in the energies of their measured crystals as we scaled the cells. Such steps turned up with Cr, Mn, Fe, Co, Ni, Ge, Mo, Tc, Ru, Pd, In, Sn, W, Re, Tl and Pb, though seldom with some of them."}, "structure": {"cell": {"a": 5.283, "b": 7.419, "c": 5.233}, "sites": [["Gd", "4c", 0.038, 0.25, 0.4915], ["Al", "4a", 0, 0, 0], ["O", "4c", 0.4859, 0.25, 0.5735], ["O", "8d", 0.2156, 0.5391, 0.7161]], "relaxed_in": "r²SCAN+D3", "starting_structure": "a measured one from the Crystallography Open Database", "before_relaxation": {"space_group": "Pnma", "cell": {"a": 5.305, "b": 7.449, "c": 5.254}, "sites": [["Gd", "4c", 0.0378, 0.25, 0.4919], ["Al", "4a", 0, 0, 0], ["O", "4c", 0.4861, 0.25, 0.5721], ["O", "8d", 0.215, 0.5382, 0.7153]]}}, "values": {"volume_Å3_per_atom": 10.25, "density_g_per_cm3": 7.52, "formation_energy_eV_per_atom": -3.64, "band_gap_eV": 4.84, "least_direct_gap_eV": 4.88, "magnetic_order": "antiferromagnetic", "net_spin_moment_μB_per_formula_unit": 0.0, "largest_atomic_spin_moment_μB": 6.86}, "measured": ["Measured at 295 K: a = 5.305 Å, b = 7.449 Å and c = 5.254 Å (Acta Crystallographica C, 2004; COD 2014561). The relaxed volume is 1.2% smaller. In the measured cell, the relaxed fractional coordinates put every atom within 0.01 Å of its measured place."], "notes_on_the_results": {"notes": ["Relaxed GdAlO₃: space group Pnma, 20 atoms in the primitive cell, 10.25 Å³ per atom, 7.52 g/cm³", "Neighbours: Gd has 10 O (8 at 2.29 to 2.62 and 2 at 2.95 to 2.97 Å) [2 more O at 3.14 Å]. Al has 6 O (2 at 1.89 and 4 at 1.90 Å) [AlO₆ octahedron]. O1 has 2 Al at 1.90 Å (156° apart) and 4 Gd (2 at 2.29 to 2.40 and 2 at 2.95 to 2.97 Å). O2 has 2 Al at 1.89 and 1.90 Å (157° apart) and 3 Gd (1 at 2.33, 1 at 2.49 and 1 at 2.62 Å). The shortest Gd–Al distance is 3.07 Å, Gd–Gd 3.66 Å and Al–Al 3.71 Å.", "Formation energy: −3.640 eV per atom, from ferromagnetic hcp Gd (space group P6_3/mmc), fcc Al (space group Fm-3m) and O₂ molecules.", "Magnetism: antiferromagnetic, with no net moment. Spins are opposed in all of the Gd–Gd pairs at 3.66 Å and in all at 3.73 Å. The spins form alternating (110) layers, 2.2 Å apart. The pairs that O bridges at over 140° are Gd–O–Gd at 5.06 to 5.28 Å (161 to 168°), all parallel. The moments within atomic spheres, whose radii are about 0.4 of each atom's shortest bond and so grow with it, are Gd ±6.86 μB.", "This is the lowest state found from 13 collinear starts. On the structure relaxed from parallel spins, rougher runs with fewer k-points give the states these energies in meV per Gd, by the share of Gd–Gd pairs that are opposed: this order (all at 3.66 Å, all at 3.73 Å, none at 5.06 Å, none at 5.23 Å and none at 5.28 Å), −2.4; all at 3.66 Å, half at 3.73 Å, half at 5.06 Å, none at 5.23 Å and none at 5.28 Å, −1.9; half at 3.66 Å, all at 3.73 Å, half at 5.06 Å, all at 5.23 Å and all at 5.28 Å, −1.5; all at 3.66 Å, none at 3.73 Å, all at 5.06 Å, none at 5.23 Å and none at 5.28 Å, −1.4; parallel, 0. With the full k-points, and relaxed only where that promised a gain, this state lies 2.4 meV per Gd below parallel spins. This order promised next to none, so its structure is the one to which the parallel start relaxed. The list leaves out further states, from −1.3 up.", "Band gap (r²SCAN+D3): 4.84 eV, indirect, from the zone-boundary point k = (0.5, 0, 0.5) to the zone-boundary point k = (0.5, 0, 0). The least direct gap is 4.88 eV, at Γ. Here k is in the reciprocal axes of the conventional cell."]}, "run_times": {"this_calculation": ["r²SCAN+D3 single point, 7 runs (20 atoms, spin-polarised): from 29 s to 70 s (both of those: 36 k-points, light settings) on 4 vCPUs (Intel Xeon), summing to 6.4 min.", "r²SCAN+D3 single point, 11 runs (spin-polarised): from 8 s (40 atoms, 18 k-points, light settings) to 44 s (20 atoms, 200 k-points) on 16 vCPUs, summing to 3.9 min.", "r²SCAN+D3 relaxation (20 atoms, 54 k-points, spin-polarised, 6 steps): 25 s on 16 vCPUs (AMD EPYC).", "r²SCAN+D3 single point with band energies, 3 runs (20 atoms, 200 k-points, spin-polarised): from 23 s (bands at 18 k-points) to 81 s (bands at 81 k-points) on 16 vCPUs, summing to 2.2 min.", "s-dftd3, D3 dispersion energies at several volumes (20 atoms): 1 s on 4 vCPUs (AMD EPYC).", "Together these used 2.2 vCPU-hours."]}}